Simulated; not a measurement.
{"series": "Loss of SH from As(SH)Z2 as a radical, in the gas", "what_changes": "the ligand Z, which stays", "about": "These values are gathered from the members' own records, and the series may have further members that aren't given here. A pair of members is compared in the methods that have both. The methods disagree on it if two put it in opposite orders, each by more than any stated margin, and it's otherwise too close to tell if one is within that margin. Signs are counted likewise. A percentage is null where the mean size is within the margin. Agreement between methods doesn't show that they're right.", "quantities": [{"quantity": "the reaction's enthalpy at 298 K, in kJ/mol", "methods_and_checks": ["Single points, in Gaussian bases, on PBE0-D3(BJ) structures, with shared vibrational and spin–orbit terms. CCSD(T) is in a triple-zeta basis, with MP2's correction to quadruple zeta. A member may never have been made. The check that follows covers only the members that are marked as within it. On 36 measured main-group bond enthalpies (nearly all to H, halogens or alkyls, and none of them to Ga or In), ωB97M-V is off by a mean of 10 kJ/mol (3.1%), and passes the marks that were set beforehand."], "members": [{"member": "AsH2(SH) (Z = H)", "ωB97M-V": 251.4, "PBE0-D3(BJ)": 256.0, "r²SCAN-D4": 248.1, "ωB97M(2)": 255.8, "CCSD(T)": 247.0}, {"member": "AsMe2(SH) (Z = Me)", "ωB97M-V": 269.5, "PBE0-D3(BJ)": 271.9, "r²SCAN-D4": 265.1, "ωB97M(2)": 275.2, "CCSD(T)": 266.6}, {"member": "AsCl2(SH) (Z = Cl)", "ωB97M-V": 240.9, "PBE0-D3(BJ)": 245.1, "r²SCAN-D4": 240.4, "ωB97M(2)": 246.4, "CCSD(T)": 238.4}, {"member": "As(SH)3 (Z = SH, sulfanyl)", "ωB97M-V": 238.4, "PBE0-D3(BJ)": 241.0, "r²SCAN-D4": 233.2, "ωB97M(2)": 243.3, "CCSD(T)": 234.9}], "agreement": {"margin": 4.0, "all methods": {"on_each_member's_sign": {"agree": 4, "disagree": 0}, "on_each_pair's_order": {"agree": 5, "disagree": 0, "too_close_to_tell": 1}}, "PBE0-D3(BJ) against ωB97M-V": {"on_each_member's_sign": {"agree": 4, "disagree": 0}, "on_each_pair's_order": {"agree": 5, "disagree": 0, "too_close_to_tell": 1}, "mean_difference": 3.45, "mean_absolute_difference_as_percent_of_the_mean_size": 1.4, "mean_absolute_difference_in_changes_between_members_as_percent_of_their_mean_size": 7.9}, "r²SCAN-D4 against ωB97M-V": {"on_each_member's_sign": {"agree": 4, "disagree": 0}, "on_each_pair's_order": {"agree": 5, "disagree": 0, "too_close_to_tell": 1}, "mean_difference": -3.35, "mean_absolute_difference_as_percent_of_the_mean_size": 1.3, "mean_absolute_difference_in_changes_between_members_as_percent_of_their_mean_size": 14.6}, "ωB97M(2) against ωB97M-V": {"on_each_member's_sign": {"agree": 4, "disagree": 0}, "on_each_pair's_order": {"agree": 5, "disagree": 0, "too_close_to_tell": 1}, "mean_difference": 5.12, "mean_absolute_difference_as_percent_of_the_mean_size": 2.0, "mean_absolute_difference_in_changes_between_members_as_percent_of_their_mean_size": 4.3}, "CCSD(T) against ωB97M-V": {"on_each_member's_sign": {"agree": 4, "disagree": 0}, "on_each_pair's_order": {"agree": 5, "disagree": 0, "too_close_to_tell": 1}, "mean_difference": -3.32, "mean_absolute_difference_as_percent_of_the_mean_size": 1.3, "mean_absolute_difference_in_changes_between_members_as_percent_of_their_mean_size": 6.1}}}, {"quantity": "the length of the bond that breaks, in Å", "methods_and_checks": ["Relaxed in PBE0-D3(BJ), in the DFT code. On 33 measured gas-phase bond lengths, PBE0-D3(BJ) is off by a mean of 0.009 Å (0.5%), and passes the marks that were set beforehand."], "members": [{"member": "AsH2(SH) (Z = H)", "PBE0-D3(BJ)": 2.244}, {"member": "AsMe2(SH) (Z = Me)", "PBE0-D3(BJ)": 2.252}, {"member": "AsCl2(SH) (Z = Cl)", "PBE0-D3(BJ)": 2.23}, {"member": "As(SH)3 (Z = SH, sulfanyl)", "PBE0-D3(BJ)": 2.245}]}]}